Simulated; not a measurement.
{"formula": "ScPd8Bi2", "space_group": "Immm", "property": "optical response and colour of a metal", "method": {"name": "r²SCAN", "program": "dft", "known_error": "In our tests on 21 metals, its reflectance near 633 nm missed the measured one by 4 percentage points in the median, but by 19 to 28 in copper, TiN and AuAl₂, and in an earlier test by 38 in VN."}, "notes": ["The spectrum is that of independent particles, without local fields or spin–orbit coupling. The free electrons' damping isn't calculated, but taken as 0.1 eV. The transitions between bands are smeared by 0.1 eV, and their lifetimes, which would smooth peaks and dips, are left out.", "A reflectance is a flat surface's at normal incidence, and the colour is that of its mirror reflection in daylight. They and ε are means over polarisations. The film is free-standing and has that mean ε, and the sunlight is AM1.5G. The sphere is far smaller than the wavelength, and a value for a range is a mean over photon energy.", "The lowest plasmon is taken as the first energy at which ε₁ rises through zero with an ε₂ under 2, or under 5 if that zero is sharp."], "values": {"unscreened_plasma_energy_of_free_electrons_eV": 4.1, "least_unscreened_plasma_energy_over_polarisations_eV": 3.22, "polarisation_of_plasmon_and_onset": "along b", "lowest_plasmon_eV": null, "interband_onset_eV": null, "reflectance_percent": {"450 nm": 53, "550 nm": 57, "633 nm": 59, "650 nm": 59}, "permittivity_at_633_nm": {"ε1": -4.2, "ε2": 22}, "interband_ε2": {"0.5 eV": 74, "0.75 eV": 45, "1 eV": 33, "1.25 eV": 30, "1.5 eV": 30, "2 eV": 21, "3 eV": 14, "5 eV": 7.1}, "plasmonic_quality_−ε1/ε2_at_633_nm": 0.19, "colour_CIELAB": {"L*": 80, "a*": 0, "b*": 4, "C*": 4}, "sunlight_absorbed_by_an_opaque_piece_percent": 39, "daylight_through_a_10_nm_film_percent": 23, "width_of_hyperbolic_range_eV": 0.0, "absorption_of_a_small_sphere_in_water_um2_per_um3": {"400 to 700 nm": 16, "700 to 1350 nm": 4.7}, "mean_interband_ε2_from_800_to_2500_nm": 39}, "structure": {"cell": {"a": 3.974, "b": 7.922, "c": 12.331}, "sites": [["Sc", "2a", 0, 0, 0], ["Pd", "4h", 0, 0.2476, 0.5], ["Pd", "4j", 0.5, 0, 0.1562], ["Pd", "8l", 0, 0.2519, 0.1648], ["Bi", "4i", 0, 0, 0.3388]], "relaxed_in": "r²SCAN", "starting_structure": "a calculated one from the Alexandria database"}, "ground_state": {"method": "r²SCAN", "program": "dft", "energy_above_hull_meV_per_atom": 31, "magnetic_order": "none"}, "notes_on_the_results": {"notes": ["The free electrons' plasma energy is 4.10 eV (3.2 along a, 5.1 along b and 3.8 along c). The plasmon is given for light polarised along b, where the crystal conducts best. That polarisation's ε₁ first rises through zero at 9.80 eV, but with an ε₂ of 2.1 that is too damped to count as a plasmon. With such a loss a zero counts only if its width is under a fifth of its energy, and this one's width is 5.14 eV. That polarisation has no plasmon up to 24 eV.", "For light polarised along b, the ε₂ of the transitions between bands is already over 1 at 0.3 eV, the lowest energy that is looked at, so no onset is given.", "At 633 nm, depending on the polarisation, it reflects 58% along a, 62% along b and 57% along c, a contrast of 5 points.", "The absorption of a small sphere of it in water has no strong, clear peak between 0.5 and 5 eV, but rises to 73 μm² per μm³ by 5 eV. The sphere's plasmon needs ε₁ near −3.5 and a small ε₂.", "From 0.60 eV to 1.42 eV, ε₁ is negative for one polarisation and positive for another. But to count as hyperbolic it has to be larger in size than ε₂ in both, and no such range is 0.05 eV wide. Within that stretch it comes nearest at 1.14 eV, where ε is 8.4 + 36i along a, −18 + 27i along b and −3.0 + 31i along c."]}, "run_times": {"this_property": ["r²SCAN single point with independent-particle optics (11 atoms, 324 k-points, 162-point k-mesh for the optics, 197 bands, k·p interpolation between the k-points): 2.7 min on 4 vCPUs (AMD EPYC)."]}}